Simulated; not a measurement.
{"film": "amorphous InGaZnO₄", "defect": "an oxygen vacancy", "method": "Plane-wave PAW DFT in VASP 6.6.1, with the potentials In_d, Ga_d_GW, Zn, O and H, at 450 eV, in a periodic amorphous cell of about 72 metal atoms, made self-consistent at the one k-point (¼, ¼, ¼). Each run begins with a rough one in PBEsol, which in a charged cell gives a BRMIX warning, as it starts from neutral atoms. Every run is a single point at a structure that r²SCAN relaxed in our DFT code, in a cell that a learned potential had quenched. A defect's structure is a minimum from a search about one site. It needn't be the lowest there, nor its charge the stable one. The cell has one defect for about 100 O, and a uniform background cancels any charge. Its O are matched to the perfect film's by the least movement, which also names any vacant site, and a distance from the defect is from the nearest of that site and its H. r²SCAN and LAK are meta-GGAs, and HSE06 is a screened hybrid. A quadrupole coupling, as NMR sees it, is C_Q = eQV_zz/h, where V_zz is the largest principal value in size of the electric field gradient at the nucleus, with the atoms at rest and no spin. η is that tensor's asymmetry, from 0 to 1, and near 1 the sign of C_Q means little. Q is 2.85783 for ²H, −25.58 for ¹⁷O, 772 for ¹¹⁵In, 107 for ⁷¹Ga and 122 for ⁶⁷Zn, in mb (Pyykkö, Mol. Phys. 116, 1328, 2018), the last good to 8%. The cores are frozen, so their polarisation is left out. The atoms described are any H, any hydroxyl's O, the nearest metal to any H on metal and, where electrons are trapped, the nearby metal or pair of metals whose spheres gain most s electrons in r²SCAN. Beside an H, those must also match the metals that hold the electrons in our DFT code. If that leaves no O or no metal, the most changed one is added, which is that within 4 Å whose 1s level the defect moves most, up or down. In, Ga and Zn count as bonded to O within 2.65, 2.35 and 2.5 Å, and to H within 2.45, 2.2 and 2.25, and H to O within 1.3.", "film's_making": "The film is modelled by 8 cubic, periodic and stoichiometric cells of 168 atoms, with no surface and no hydrogen of their own. A learned potential cooled each from a melt, at 10 K/ps from 1,900 to 700 K, at no pressure. r²SCAN relaxed the cells to zero pressure, though a cube keeps a shear stress of about 1 GPa, and aged them: it put a vacancy (neutral, and +2) or a proton at each O, or a hydride beside each metal atom, relaxed, undid that and relaxed again, and kept any form that was over 0.04 eV lower with no O–O or metal–metal bond. A wider search can still find lower ones. A sputtered or ALD film isn't made so, and its structure may differ.", "known_errors": "Against PySCF's r²SCAN with all electrons in 11 small molecules, the gradients at In, Ga and Zn were on average 10 to 12% too small with the usual potentials, and 2 to 4% with semicore ones, which free the next s and p shells. With either they were about 4% too small at O, and 3% too large at H. In four cells of amorphous InGaZnO₄, semicore potentials raised In's by 10%, Ga's by 9% and Zn's by 4%. No value here is corrected for that. In five defects' cells with the usual potentials, a cutoff of 600 eV or four k-points moved an element's in r²SCAN by under 1% on average. No larger cell was tried, and no second code has repeated a film.", "lab_check": "Against seven measured couplings of Zn, Ga and O in crystalline oxides and hydroxides, r²SCAN's median miss was 20%, which misses our bar of 15%, LAK's 20% and HSE06's 18%. r²SCAN's were 20 to 26% too small at three Ga, 43% at the one Zn, and up to 17% too large at three O. With semicore potentials, which we tried afterwards, its median miss was 18%. We found none at In or H, or in a film.", "series": "Quadrupole couplings: oxygen vacancies in amorphous InGaZnO₄", "cell": {"name": "cell 6, site 132", "atoms_with_no_defect": "In24 Ga24 Zn24 O96", "side_Å": 12.75, "film's_density_g/cm³": 5.84}, "charge": "+2", "metals_about_the_vacant_site_in_the_perfect_film": "GaZn3", "atoms_within_4_Å_of_the_defect_or_described_below,_by_their_numbers_in_this_cell,_xyz_in_Å": "the vacant site: 0.00 0.00 0.00; Zn 71: -2.00 -0.74 -0.02; Zn 63: 0.08 0.66 -2.54; Zn 55: 1.66 -1.81 1.06; O 75: -2.37 1.31 0.22; Ga 45: -1.18 2.36 1.27; O 132: -0.14 -1.14 -2.69; O 112: -1.18 1.00 2.56; O 86: 1.66 1.36 2.17; O 134: -1.54 -2.52 -0.90; O 98: 0.67 -1.49 2.66; O 93: 1.44 -2.78 -0.67; O 150: 0.06 3.25 0.30; O 117: -1.54 1.80 -2.29; O 81: 1.25 2.18 -2.18; O 137: 3.28 -0.62 0.78; In 19: -1.44 -1.17 2.91; Ga 34: 3.13 1.24 1.11; O 72: -2.90 -1.60 1.48; Ga 41: -3.14 1.32 -1.52; O 125: -3.46 -0.50 -1.35; Zn 70: 2.90 0.98 -2.23; In 20: 1.67 -2.08 -2.81; O 76: 3.34 1.95 -0.59; Ga 39: -0.11 -3.89 -0.50", "about_this_form": ["A wider search in r²SCAN has since found a lower form at this site and charge."], "nuclei": [{"nucleus": "¹⁷O of atom 75", "is": "the most changed O within 4 Å", "neighbours_(and_how_many_O_each_metal_has)": "Ga at 1.90 Å (4 O), Ga at 1.90 Å (4 O), Zn at 2.09 Å (4 O), Zn at 2.20 Å (5 O)", "from_the_defect_Å": 2.72, "in_the_perfect_film": "Ga at 1.85 Å (4 O), Zn at 1.95 Å (5 O), Ga at 2.00 Å (5 O)", "moved_from_there_Å": 0.51, "in_the_perfect_film_in_r²SCAN": {"C_Q_MHz": 4.79, "η": 0.89}, "C_Q_MHz": {"r²SCAN": 3.79, "LAK": 3.68, "HSE06": 3.85}, "η": {"r²SCAN": 0.18, "LAK": 0.12, "HSE06": 0.25}}, {"nucleus": "⁶⁷Zn of atom 71", "is": "the most changed metal within 4 Å", "neighbours": "O at 1.95, 1.99, 2.04 and 2.09 Å; nearest metal Ga at 2.78 Å", "from_the_defect_Å": 2.13, "in_the_perfect_film": "O at 1.94, 1.99, 1.99 and 1.99 Å; nearest metal Zn at 2.93 Å", "moved_from_there_Å": 0.39, "in_the_perfect_film_in_r²SCAN": {"C_Q_MHz": -13.8, "η": 0.31}, "C_Q_MHz": {"r²SCAN": 21.9, "LAK": 22.3, "HSE06": 22.4}, "η": {"r²SCAN": 0.32, "LAK": 0.32, "HSE06": 0.31}}], "other_atoms_within_4_Å": {"columns": "the atom (and its neighbours), its distance from the defect in Å, C_Q in MHz in the perfect film in r²SCAN, the same here in r²SCAN, LAK and HSE06, and η here in r²SCAN", "rows": ["Zn 63 (4 O) 2.63 -18.0 -32.0 -32.1 -34.0 0.44", "Zn 55 (4 O) 2.67 -14.6 -20.8 -21.1 -21.9 0.70", "Ga 45 (4 O, was 5 O) 2.93 -21.9 -25.4 -25.6 -26.5 0.30", "O 132 (In2Zn) 2.93 5.69 6.59 6.20 6.78 0.13", "O 112 (InGa2) 2.99 5.72 5.80 5.55 5.98 0.67", "O 86 (GaZn2, was Ga2Zn2) 3.06 -2.93 4.61 4.34 4.72 0.71", "O 134 (In2GaZn) 3.08 -3.03 -2.87 -2.79 -2.92 0.87", "O 98 (InZn3) 3.12 -1.27 -1.76 -1.62 -1.89 0.85", "O 93 (In2GaZn) 3.20 1.91 2.53 2.42 2.53 0.64", "O 150 (In2Ga, was In2Ga2) 3.27 -3.30 4.43 4.15 4.63 0.77", "O 117 (In2GaZn) 3.29 1.40 2.49 2.37 2.53 0.72", "O 81 (InGaZn3) 3.32 -2.76 -3.58 -3.44 -3.66 0.28", "O 137 (InGaZn2) 3.43 2.22 1.89 1.76 2.02 0.85", "In 19 (5 O) 3.45 -109 -96 -95 -103 0.90", "Ga 34 (4 O) 3.54 16.5 18.5 18.4 19.0 0.81", "O 72 (In3Zn) 3.63 -2.98 -3.26 -3.07 -3.45 0.68", "Ga 41 (4 O) 3.72 12.6 22.9 22.9 23.6 0.34", "O 125 (In2GaZn) 3.75 2.77 3.03 2.88 3.12 0.19", "Zn 70 (4 O) 3.78 28.9 30.7 31.1 31.1 0.40", "In 20 (5 O) 3.88 229 269 267 285 0.26", "O 76 (Ga2Zn) 3.91 3.73 3.66 3.41 3.82 0.69", "Ga 39 (5 O) 3.93 11.1 -13.7 -13.9 -14.3 0.24"]}, "run_times": ["r²SCAN ground state, with core levels and field gradients, in VASP, 2 runs (167 to 168 atoms): 497 to 933 s each on 16 vCPUs (AMD EPYC, Intel Xeon).", "LAK ground state, with core levels and field gradients, in VASP (167 atoms): 609 s on 16 vCPUs (AMD EPYC).", "HSE06 ground state, with core levels and field gradients, in VASP (167 atoms): 3,533 s on 16 vCPUs (AMD EPYC)."]}